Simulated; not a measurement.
{"formula": "La2Mg3Ag2", "space_group": "C2/m", "property": "relaxed structure and formation energy", "method": {"name": "r²SCAN", "program": "dft", "known_error": "On alloys and other crystals with few anions or none in our tests, it missed measured formation enthalpies by 0.05 eV per atom and volumes by 1.5% on average. Its competing phases and elements may have used any of our builds. Put on one zero, their energies agreed within 0.13 meV per atom in nine of ten, but about one magnetic run in fifty ended in another state."}, "notes": ["A learned potential took the relaxation's first steps, and DFT finished it. No distortion of lower symmetry was looked for, except any that an order of spins or orbitals brings, so the crystal may be unstable against one.", "The hull is built from a list of measured and predicted phases of these elements, in the same method. Most of those were relaxed by a learned potential and then loosely by DFT, which in a few left the potential's cell as it was.", "In our tests the cohesive energies of 22 transition metals missed by 0.4 eV per atom on average, and a compound carries its elements' errors in proportion.", "The states at the Fermi level are averaged over about 0.1 eV.", "A label such as Mg1 counts that element's sites, in the structure's order.", "The formation energy is relative to double hcp La, hcp Mg and fcc Ag.", "Our list of phases has no other structure of this formula, so none was compared."], "caution": "Some of these results are doubtful; see the notes after them.", "structure": {"cell": {"a": 10.635, "b": 4.729, "c": 7.81, "beta": 113.49}, "sites": [["La", "4i", 0.3617, 0, 0.2199], ["Mg", "2a", 0, 0, 0], ["Mg", "4i", 0.1307, 0, 0.4358], ["Ag", "4i", 0.3509, 0, 0.7887]], "relaxed_in": "r²SCAN", "before_relaxation": {"source": "a calculated one from the Alexandria database", "space_group": "C2/m", "cell": {"a": 10.71, "b": 4.719, "c": 7.794, "beta": 113.47}, "sites": [["La", "4i", 0.3595, 0, 0.2199], ["Mg", "2a", 0, 0, 0], ["Mg", "4i", 0.1276, 0, 0.4352], ["Ag", "4i", 0.3518, 0, 0.7888]]}}, "values": {"formation_energy_eV_per_atom": -0.241, "energy_above_hull_meV_per_atom": 10, "cohesive_energy_eV_per_atom": 2.92, "band_gap_eV": 0.0, "states_at_fermi_level_per_eV_per_atom": 0.64, "unenhanced_sommerfeld_coefficient_mJ_per_K2_per_mol_of_atoms": 1.52, "density_g_per_cm3": 5.22, "volume_Å3_per_atom": 25.73, "magnetic_order": "ferromagnetic", "kind_of_order_is_decided_in_this_method": false, "net_moment_μB_per_formula_unit": 0.37, "dimensions_of_bonding": 3, "is_polar": false, "nearest_neighbours_Å": {"Mg–Ag": 2.82, "La–Ag": 3.08}, "neighbours": {"La": "4 Ag (1 at 3.08, 2 at 3.25 and 1 at 3.32 Å) and 8 Mg at 3.49 to 3.57 Å", "Mg1": "4 Ag at 2.96 Å, 2 Mg at 3.12 Å and 6 La (2 at 3.53 and 4 at 3.57 Å)", "Mg2": "3 Ag (1 at 2.82 and 2 at 3.00 Å), 4 Mg (1 at 3.12, 1 at 3.31 and 2 at 3.32 Å) and 5 La (1 at 3.49, 2 at 3.56 and 2 at 3.57 Å) [distorted cuboctahedron]", "Ag": "5 Mg (1 at 2.82, 2 at 2.96 and 2 at 3.00 Å) and 4 La (1 at 3.08, 2 at 3.25 and 1 at 3.32 Å)"}, "shortest_distances_of_other_pairs_Å": {"Ag–Ag": 3.55}, "lowest_mixture_of_other_formulas": [{"formula": "LaMg2Ag", "space_group": "Cmcm", "share_of_atoms": 0.571, "formation_energy_eV_per_atom": -0.238, "structure_is_from": "OQMD"}, {"formula": "LaMgAg", "space_group": "P-62m", "share_of_atoms": 0.429, "formation_energy_eV_per_atom": -0.268, "structure_is_from": "the Materials Project"}], "energy_above_that_mixture_meV_per_atom": 10}, "notes_on_the_results": {"notes": ["The relaxed crystal is itself among the listed phases, one from Alexandria.", "The magnetic order is undecided, since a rougher run with opposed spins, which are slight within the atomic spheres, ended near or below parallel spins and wasn't followed up. DFT often gives a metal weak moments that the real one lacks, so this one's may not be real."]}, "run_times": {"relaxation_and_ground_state": ["The learned potential PET-MAD, first guess at the structure, which DFT may not use (7 atoms): 9 s on 4 vCPUs (AMD EPYC).", "r²SCAN single point, 6 runs (7 atoms): from 11 s (200 k-points, light settings) to 32 s (200 k-points, spin-polarised, light settings) on 4 vCPUs (AMD EPYC), summing to 2.1 min.", "r²SCAN single point, 8 runs (spin-polarised): from 10 s (7 atoms, 240 k-points, light settings) to 40 s (14 atoms, 120 k-points, light settings) on 16 vCPUs (AMD EPYC), summing to 2.8 min.", "r²SCAN relaxation (7 atoms, 240 k-points, spin-polarised, 6 steps): 29 s on 16 vCPUs (AMD EPYC).", "r²SCAN single point with band energies (7 atoms, 480 k-points, bands at 386 k-points, spin-polarised): 40 s on 16 vCPUs (AMD EPYC).", "Together these used 72 vCPU-minutes."]}}